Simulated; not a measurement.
{"formula": "TiO2", "space_group": "P2_1/c", "property": "point defect", "of": {"defect": "V on Ti's site"}, "method": {"name": "HSE06 supercell at one k-point, with the atoms held where r²SCAN left them after a search in PBEsol, and corrected for its size", "program": "VASP 6.6.1, with our DFT code for the band gap and the permittivities, and pydefect 0.10.1 for the correction", "known_error": "Twelve levels of V to Ni in five semiconductors, none an oxide or halide, lay 0.2 eV too near the valence band on average and up to 0.75."}, "notes": ["Charges from +1 to −1 were calculated, in a supercell of 96 atoms whose images lie 10.1 Å apart. There, at one mean-value k-point, away from Γ, VASP relaxed 14 defect structures with PBEsol, and then, with r²SCAN, the best at each charge that the defect held. A relaxation stops, often at its first step in the second functional, once it is predicted to gain under 4 meV more in the first or 8 meV in the second, and that gain is counted. One that runs out of steps may have up to 50 meV left. The size correction (after Kumagai and Oba) uses a static permittivity of 21 to 30 by axis.", "Where V has a partly filled d or f shell, its levels are less sure, since its structures and spins come from semilocal functionals, and a hybrid too can misplace such a shell.", "Only the nearest neighbours are listed, so longer bonds may be left out.", "In such a compound of Ti, HSE06's gap may be too wide as well as too narrow, and the levels' depths err with it.", "The remaining notes are on the crystal's structure and ground state.", "The gap in r²SCAN is typically 20 to 30% too narrow, by our tests."], "values": {"host_band_gap_eV": 3.84, "stable_charges": [1, 0, -1], "transition_levels": [{"charges": "+1/0", "above_valence_band_eV": 1.54, "below_conduction_band_eV": 2.3}, {"charges": "0/-1", "above_valence_band_eV": 2.36, "below_conduction_band_eV": 1.48}]}, "structure": {"cell": {"a": 4.804, "b": 4.866, "c": 5.04, "beta": 99.87}, "sites": [["Ti", "4e", 0.223, 0.0545, 0.2855], ["O", "4e", 0.0537, 0.742, 0.5366], ["O", "4e", 0.4365, 0.1777, 0.6477]], "relaxed_in": "r²SCAN", "starting_structure": "a calculated one from the Materials Project"}, "ground_state": {"method": "r²SCAN", "program": "our DFT code", "energy_above_hull_meV_per_atom": 41, "magnetic_order": "none"}, "notes_on_the_results": {"notes": ["VASP then ran HSE06 on three of the defect's structures and on the perfect cell, with the atoms held. Those are the states that were stable in r²SCAN or might become so, with any other spin that lay lowest in PBEsol but that neither of the two could hold, and the hybrid hasn't tested any other charge. The valence-band top is the perfect cell's highest level, moved by r²SCAN's step from its k-point to the true top, and the gap of 3.8 eV is HSE06's by our DFT code.", "As the Fermi level rises through the gap, the defect's charge goes from +1 to 0, then −1. (+1/0) lies 1.54 eV above the valence-band top and 2.30 eV below the conduction-band bottom. (0/−1) lies 2.36 eV above the valence-band top and 1.48 eV below the conduction-band bottom.", "Counting from the valence-band top, the study from r²SCAN's energies, in the same gap, has (+1/0) at 1.98 eV; (0/−1) at 2.57 eV.", "At a charge of +1, it has 7 O at 1.76 to 2.24 Å, where Ti had 7 O at 1.86 to 2.22 Å. At a charge of 0, with one unpaired electron and 88% of the atoms' spin on one V, it has 7 O at 1.84 to 2.20 Å, where Ti had 7 O at 1.86 to 2.22 Å. At a charge of −1, with two unpaired electrons and 92% of the atoms' spin on one V, it has 7 O at 1.98 to 2.14 Å, where Ti had 7 O at 1.86 to 2.22 Å.", "The remaining notes are on the crystal's structure and ground state.", "The crystal lies 41 meV per atom above another structure of this formula, a measured one (COD 7206075) in space group I4_1/amd.", "Another structure of this formula, a measured one (COD 9001681) in space group P4_2/mnm, lies 27 meV per atom below the crystal."]}, "run_times": {"this_property": ["Our DFT code, r²SCAN single point (12 atoms, 90 k-points): 7 s on 4 vCPUs (AMD EPYC).", "Our DFT code, HSE06 single point with band energies (12 atoms, 90 k-points, bands at 5 k-points): 59 s on 16 vCPUs (AMD EPYC).", "Our DFT code, r²SCAN single point with band energies (12 atoms, 160 k-points, bands at 4 k-points): 10 s on 4 vCPUs (AMD EPYC).", "Our DFT code, r²SCAN DFPT Γ-point phonons, permittivity and Born charges with their ground state (12 atoms, 126 k-points, further k-points of its own for the field's response): 22 s on 16 vCPUs (AMD EPYC).", "pydefect, finite-size charge corrections, 15 runs: 2 to 3 s each on 4 vCPUs, summing to 33 s.", "Its runs, timed or not, include those on the perfect crystal, and the semilocal search for the defect's structures."]}}